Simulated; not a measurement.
{"material": "amorphous Si₈₇Al₁₃ oxynitride with 61% N", "family": "silicate glasses and oxynitrides", "design": {"base": "Si", "second": "Al", "second_percent": 13, "third": null, "third_percent": 0, "fourth": null, "fourth_percent": 0, "nitrogen": 61}, "nominal_atomic_percent": {"Al": 5.24, "N": 36.43, "O": 23.29, "Si": 35.04}, "method": "One cell of this glass, which learned potentials quenched from the melt and DFT then relaxed. One cell's values scatter about the glass's. Springs kept the hot anions from pairing. So fast a quench leaves more disorder than a real glass has, and the composition may really crystallise or unmix. VASP then calculated the cells in r²SCAN+rVV10 at one k-point, without spin. A cell counts as relaxed if no force is over 0.15 eV/Å. A learned potential proposes how the ions follow a strain or a field, and directions in which it slides are pinned. That can leave one cell's modulus a fifth too high. The moduli are Voigt's averages, an upper bound. Neighbours are counted within 1.32 times the cation's usual distance to its three nearest anions, and their means are over the cations. The mean bond length averages each kind of bond's median. The formation energy is from the elements' crystals and molecules, whose runs had their own cutoff and k-meshes, with no correction. The electrons' responses are plain r²SCAN's. The spectrum is of independent electrons on a finer mesh, with the empty bands raised by HSE06's shift. Tauc's line is fitted where α is 30,000 to 200,000 per cm, and no gap is given where it ends well below the cells' lowest transitions. The index is at 633 nm, from ε∞ in a finite field, with that spectrum's dispersion.", "check_against_measurements": {"summary": "Against measurements on dense films and bulk glasses of oxides and oxynitrides, this method's mean error, and its root-mean-square error in a change, were: density 1% low and 5% (45 cases); Young's modulus 18% low and 21% (29 cases); index 1% high and 3% (34 cases); dielectric constant κ 3% low and 37% (76 cases); Tauc gap 13% low and 23% (31 cases, and 1 with no value). Over amorphous materials of all sorts, they were 1% high and 2% for 50 bond lengths, and 1% high and 13% for 53 coordination numbers. No formation energy or thermal conductivity was compared.", "properties": {"density": {"bar": "met", "least_change_taken_as_resolved": "12%"}, "Young's modulus": {"bar": "missed, with an error in a change of 21% (23% among films), against a bar of 11% and 64% for predicting no change", "least_change_taken_as_resolved": "26%"}, "refractive index": {"bar": "missed, with an error in a change of 4.1% among films, against a bar of 3.5% and 19% for predicting no change", "least_change_taken_as_resolved": "7%"}, "dielectric constant κ": {"bar": "missed, with an error in a change of 37% (45% among films), against a bar of 15% and 90% for predicting no change", "least_change_taken_as_resolved": "45%"}, "Tauc gap": {"bar": "missed, with an error in a change of 23%, against a bar of 9% and 39% for predicting no change", "least_change_taken_as_resolved": "26%"}, "mean bond length": {"bar": "missed, with an error in a change of 2.7% among films, against a bar of 2% and 22% for predicting no change", "least_change_taken_as_resolved": "4%"}, "mean coordination number": {"bar": "missed, with an error in a change of 13% (15% among films), against a bar of 10% and 69% for predicting no change", "least_change_taken_as_resolved": "17%"}}}, "atoms_in_the_cell": {"Al": 5, "N": 37, "O": 24, "Si": 36}, "density_g_per_cm3": 2.845, "youngs_modulus_gpa": 192.166, "mean_coordination": 4.024, "mean_bond_length_angstrom": 1.723, "formation_energy_ev_per_atom": -1.779, "bulk_modulus_gpa": 133.349, "shear_modulus_gpa": 76.267, "failures": [], "structure_from_the_learned_potential": {"cubic_cell_side_angstrom": 10.628, "positions_angstrom": {"Al": [[10.268, 7.654, 4.353], [2.515, 7.935, 7.828], [4.867, 1.463, 9.996], [1.797, 6.785, 2.256], [7.655, 2.664, 9.253]], "N": [[4.481, 5.339, 9.776], [2.875, 7.644, 9.725], [9.971, 2.911, 5.606], [9.426, 10.258, 6.556], [7.337, 9.583, 4.744], [5.876, 2.718, 9.226], [5.372, 5.601, 5.107], [7.558, 1.6, 5.495], [2.531, 5.545, 1.031], [2.928, 8.358, 1.968], [3.652, 3.8, 7.724], [6.192, 5.221, 8.017], [7.892, 4.653, 5.801], [9.543, 0.727, 3.875], [9.489, 3.387, 2.886], [0.686, 7.789, 7.605], [10.226, 5.168, 7.107], [5.246, 2.376, 3.617], [3.474, 4.376, 3.547], [5.546, 3.284, 5.883], [8.645, 2.761, 0.2], [9.615, 5.46, 1.442], [9.195, 7.503, 5.945], [5.063, 0.265, 5.711], [2.598, 10.28, 4.449], [2.13, 10.057, 10.381], [3.174, 1.511, 9.144], [1.824, 4.362, 5.845], [2.989, 9.716, 7.437], [2.966, 1.294, 1.967], [6.85, 10.03, 7.62], [1.847, 5.49, 8.617], [9.365, 8.748, 3.175], [3.412, 6.668, 6.764], [1.351, 7.615, 3.891], [0.924, 10.627, 2.281], [1.315, 2.34, 3.917]], "O": [[0.501, 1.53, 0.167], [5.425, 1.158, 0.989], [7.197, 7.065, 2.894], [7.064, 9.435, 2.05], [0.715, 7.565, 0.904], [8.829, 0.848, 9.2], [7.106, 9.776, 10.15], [8.819, 8.017, 0.53], [4.752, 10.258, 9.444], [7.2, 4.512, 1.85], [2.824, 1.554, 6.39], [1.064, 2.784, 7.837], [3.999, 7.971, 4.344], [6.753, 6.396, 0.142], [5.724, 7.831, 8.913], [5.031, 5.869, 2.1], [8.399, 2.923, 7.76], [9.674, 5.874, 4.253], [9.127, 8.888, 8.554], [4.368, 3.426, 1.235], [5.622, 8.108, 6.214], [9.998, 6.282, 9.562], [1.096, 4.946, 3.188], [9.168, 10.609, 1.063]], "Si": [[5.843, 1.742, 5.166], [1.734, 0.654, 0.89], [8.355, 3.007, 6.171], [10.214, 2.304, 4.028], [6.06, 9.38, 8.986], [8.656, 3.911, 1.444], [5.014, 4.072, 8.698], [3.093, 10.452, 8.98], [7.999, 9.355, 0.756], [1.991, 3.944, 4.199], [10.133, 4.957, 2.979], [6.58, 6.028, 1.751], [3.809, 4.811, 1.856], [4.539, 7.048, 5.55], [9.16, 5.798, 5.922], [0.432, 3.718, 6.658], [6.292, 4.82, 6.349], [8.525, 0.183, 5.16], [6.177, 9.608, 6.028], [4.899, 3.995, 4.437], [3.342, 0.059, 6.008], [8.51, 10.298, 8.021], [2.316, 8.496, 0.429], [2.678, 8.655, 3.654], [2.026, 0.857, 3.353], [2.761, 5.152, 7.139], [2.68, 2.401, 7.796], [9.929, 6.835, 0.434], [7.646, 8.605, 3.338], [9.989, 10.24, 2.684], [0.349, 6.225, 8.256], [2.888, 5.949, 10.002], [9.544, 1.339, 0.006], [9.888, 8.55, 7.104], [5.843, 6.293, 9.384], [4.567, 2.004, 2.044]]}}, "structure_relaxed_by_dft": {"cubic_cell_side_angstrom": 10.613, "positions_angstrom": {"Al": [[10.257, 7.647, 4.36], [2.508, 7.924, 7.823], [4.863, 1.447, 9.984], [1.788, 6.763, 2.258], [7.641, 2.665, 9.234]], "N": [[4.48, 5.34, 9.762], [2.867, 7.629, 9.706], [9.961, 2.903, 5.593], [9.426, 10.238, 6.555], [7.336, 9.567, 4.745], [5.863, 2.703, 9.206], [5.35, 5.594, 5.105], [7.547, 1.596, 5.49], [2.524, 5.531, 1.026], [2.911, 8.349, 1.965], [3.652, 3.794, 7.713], [6.203, 5.21, 8.011], [7.88, 4.647, 5.776], [9.532, 0.725, 3.867], [9.474, 3.385, 2.882], [0.683, 7.775, 7.606], [10.218, 5.161, 7.085], [5.219, 2.369, 3.62], [3.472, 4.383, 3.532], [5.538, 3.281, 5.877], [8.626, 2.767, 0.197], [9.59, 5.462, 1.44], [9.176, 7.496, 5.947], [5.053, 0.256, 5.693], [2.584, 10.265, 4.443], [2.113, 10.036, 10.357], [3.17, 1.505, 9.138], [1.829, 4.351, 5.83], [2.982, 9.701, 7.42], [2.966, 1.286, 1.956], [6.841, 10.02, 7.608], [1.839, 5.468, 8.611], [9.358, 8.734, 3.169], [3.406, 6.662, 6.76], [1.353, 7.597, 3.896], [0.921, 0.007, 2.266], [1.318, 2.346, 3.895]], "O": [[0.506, 1.54, 0.153], [5.428, 1.133, 0.989], [7.187, 7.054, 2.903], [7.049, 9.425, 2.051], [0.713, 7.543, 0.895], [8.813, 0.855, 9.189], [7.097, 9.787, 10.135], [8.812, 8.023, 0.528], [4.739, 10.235, 9.431], [7.179, 4.495, 1.871], [2.823, 1.553, 6.385], [1.06, 2.774, 7.83], [3.998, 7.972, 4.348], [6.773, 6.372, 0.148], [5.724, 7.819, 8.925], [5.02, 5.872, 2.084], [8.389, 2.93, 7.748], [9.663, 5.869, 4.249], [9.108, 8.876, 8.559], [4.382, 3.417, 1.231], [5.616, 8.096, 6.226], [9.959, 6.27, 9.537], [1.094, 4.951, 3.171], [9.147, 10.611, 1.059]], "Si": [[5.833, 1.737, 5.161], [1.735, 0.656, 0.875], [8.345, 3.003, 6.157], [10.206, 2.299, 4.017], [6.056, 9.369, 8.974], [8.634, 3.904, 1.45], [5.012, 4.064, 8.69], [3.081, 10.434, 8.963], [7.981, 9.356, 0.755], [1.992, 3.946, 4.182], [10.113, 4.954, 2.972], [6.574, 6.017, 1.757], [3.809, 4.802, 1.841], [4.536, 7.044, 5.552], [9.142, 5.793, 5.911], [0.433, 3.707, 6.646], [6.286, 4.815, 6.337], [8.524, 0.185, 5.159], [6.171, 9.593, 6.022], [4.889, 3.992, 4.431], [3.334, 0.057, 5.995], [8.498, 10.289, 8.015], [2.311, 8.48, 0.422], [2.678, 8.642, 3.645], [2.02, 0.857, 3.343], [2.758, 5.144, 7.129], [2.678, 2.4, 7.792], [9.904, 6.827, 0.426], [7.639, 8.595, 3.339], [9.979, 10.224, 2.679], [0.344, 6.207, 8.245], [2.884, 5.934, 9.987], [9.536, 1.353, 0.003], [9.873, 8.537, 7.109], [5.853, 6.276, 9.374], [4.565, 1.989, 2.04]]}}, "run_times": ["melt and quench on the learned potential PET-MAD-S 1.6 (with VASP's single points, to correct its pressure), 6 runs (102 to 104 atoms): 5,187 to 6,943 s each on 4 vCPUs (AMD EPYC).", "r²SCAN+rVV10 relaxation in VASP, 6 runs (102 to 104 atoms): 183 to 395 s each on 16 vCPUs (AMD EPYC, Intel Xeon).", "r²SCAN response to a field in VASP, 4 runs (102 to 104 atoms): 465 to 805 s each on 16 vCPUs (AMD EPYC, Intel Xeon).", "r²SCAN+rVV10 force constants in VASP, 4 runs (102 to 104 atoms): 403 to 476 s each on 16 vCPUs (AMD EPYC, Intel Xeon).", "r²SCAN+rVV10 elastic constants in VASP, 6 runs (102 to 104 atoms): 432 to 779 s each on 16 vCPUs (AMD EPYC, Intel Xeon).", "HSE06 levels in VASP, 4 runs (102 to 104 atoms): 82 to 125 s each on 16 vCPUs (AMD EPYC, Intel Xeon).", "r²SCAN optical spectrum in VASP, 4 runs (102 to 104 atoms): 341 to 553 s each on 16 vCPUs (AMD EPYC, Intel Xeon)."]}